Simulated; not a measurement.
{"formula": "VO(SeO3)", "space_group": "P2_1/c", "property": "refractive index and optical absorption", "method": {"name": "r²SCAN+U by independent particles, moved to HSE06's gap, without excitons, local fields, phonons or spin–orbit coupling", "program": "dft", "known_error": "We have no test on magnets, and in our tests on 54 other crystals with direct gaps over 1.2 eV, it missed the refractive index measured below the gap by 3% on average."}, "notes": ["In a magnet one shift for all transitions is crude, and those within an ion's own shell, which colour many such crystals, are missing.", "The onsets share the error of HSE06's gap. In our tests on seven magnetic oxides of Ti or V, HSE06's gap was 0.9 to 2.2 eV wider than the measured one.", "Coordinates of k are in the reciprocal axes of the conventional cell.", "The remaining notes are on the crystal's structure and ground state.", "r²SCAN+U can choose the wrong magnetic order, or give one to a crystal that really has none.", "A U can give moments to a compound with one d electron that really has none, as it does the metal SrVO₃, and VO₂, whose ions really pair."], "caution": "The crystal's structure or ground state is in some doubt; see the notes after the results.", "values": {"refractive_index_at_long_wavelengths": 2.02, "electronic_permittivity": 4.08, "refractive_index_at_589_nm": 2.07, "refractive_index_at_589_nm_by_polarisation": {"at 38° from c": 2.01, "along b": 2.04, "at 29° from a": 2.16}, "birefringence_at_long_wavelengths": 0.146, "birefringence_at_589_nm": 0.157, "abbe_number": 28, "onset_of_direct_absorption_at_1_per_μm_eV": 3.59, "onset_above_band_gap_eV": 0.39, "onset_of_direct_absorption_at_10_per_μm_eV": 5.25, "direct_absorption_at_589_nm_per_μm": 0, "efficiency_of_an_ideal_solar_cell_0.5_μm_thick_by_direct_absorption_percent": 1.1}, "structure": {"cell": {"a": 3.958, "b": 9.815, "c": 8.063, "beta": 98.71}, "sites": [["V", "4e", 0.0284, 0.0039, 0.3051], ["Se", "4e", 0.1896, 0.7095, 0.5309], ["O", "4e", 0.0169, 0.1293, 0.5035], ["O", "4e", 0.1113, 0.1154, 0.8944], ["O", "4e", 0.1253, 0.6646, 0.3258], ["O", "4e", 0.4355, 0.5063, 0.805]], "relaxed_in": "r²SCAN+U (U = 1 eV on V)", "starting_structure": "a calculated one from the Materials Project"}, "ground_state": {"method": "r²SCAN+U", "program": "dft", "energy_above_hull_meV_per_atom": 8, "magnetic_order": "ferromagnetic", "kind_of_order_is_decided_in_this_method": false}, "notes_on_the_results": {"notes": ["Every transition is moved up by 1.52 eV, which makes the least direct gap 3.29 eV, as in HSE06. The band gap in HSE06 is 3.20 eV, and without phonons nothing is absorbed between the two.", "The transition across r²SCAN+U's least direct gap, at a point near k = (0, 0, 0.32), is forbidden or nearly so: its Kane energy 2|p|²/m is under 0.01 eV. The first transition at that point whose mean Kane energy is 1 eV or more lies 2.48 eV higher.", "Direct absorption that is under 1 per μm, but can still matter in a thick piece, begins at the least direct gap of 3.29 eV.", "Some polarisation reaches 1 per μm at 3.41 eV, and at 5.01 eV all of them do, a spread of 1.60 eV. The first polarisation lies at 23° from c and the last nearly perpendicular to the bc plane, 76° apart. In between, the strongest absorption falls back to 0.94 per μm, at 3.54 eV.", "Up to 10 eV, the mean ε₂, smoothed, has peaks of 0.27 at 3.9 eV and 6.2 at 8.0 eV.", "The remaining notes are on the crystal's structure and ground state.", "The magnetic order is undecided, since the lowest states are too close to rank with confidence.", "The gap depends on the order: in r²SCAN+U and on the same k-points, another state, with opposed spins and no net moment, has a gap that is 0.18 eV wider."]}, "run_times": {"this_property": ["HSE06 single point with band energies (24 atoms, 45 k-points, bands at 3 k-points, spin-polarised): 2.0 min on 16 vCPUs (AMD EPYC).", "r²SCAN+U single point with independent-particle optics, 2 runs (24 atoms, 128 k-points, spin-polarised): 55 s (1 k-point for the optics, 54 empty bands) and 21 min (89 empty bands) on 16 vCPUs (AMD EPYC).", "Together these used 6.3 vCPU-hours."]}}